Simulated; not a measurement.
{"formula": "BaBi2O6", "space_group": "P-31m", "property": "point defect", "of": {"defect": "Co on Bi's site"}, "method": {"name": "HSE06 supercell at one k-point, with the atoms held where r²SCAN left them after a search in PBEsol, and corrected for its size", "program": "VASP 6.6.1, with our DFT code for the band gap and the permittivities, and pydefect 0.10.1 for the correction", "known_error": "Twelve levels of V to Ni in five semiconductors, none an oxide or halide, lay 0.2 eV too near the valence band on average and up to 0.75."}, "notes": ["Charges from +4 to −4 were calculated, in a supercell of 54 atoms whose images lie 9.7 Å apart. There, at one mean-value k-point, away from Γ, VASP relaxed 40 defect structures with PBEsol, and then, with r²SCAN, the best at each charge that the defect held. A relaxation stops, often at its first step in the second functional, once it is predicted to gain under 4 meV more in the first or 8 meV in the second, and that gain is counted. One that runs out of steps may have up to 50 meV left. The size correction (after Kumagai and Oba) uses a static permittivity of 8.3 to 13.0 by axis.", "Only the nearest neighbours are listed, so longer bonds may be left out.", "In such a compound of Bi, HSE06's gap may be too wide as well as too narrow, and the levels' depths err with it.", "The remaining notes are on the crystal's structure and ground state.", "The gap in r²SCAN is typically 20 to 30% too narrow, by our tests."], "caution": "Some of these results are doubtful; see the notes after them.", "values": {"host_band_gap_eV": 2.82, "stable_charges": null, "transition_levels": [{"charges": "+3/0", "above_valence_band_eV": null, "below_conduction_band_eV": null}, {"charges": "0/-1", "above_valence_band_eV": 1.63, "below_conduction_band_eV": 1.19}]}, "structure": {"cell": {"a": 5.606, "c": 5.779}, "sites": [["Ba", "1a", 0, 0, 0], ["Bi", "2d", "1/3", "2/3", 0.5], ["O", "6k", 0.3805, 0, 0.295]], "relaxed_in": "r²SCAN", "starting_structure": "a calculated one, made by putting other elements into a structure from the Materials Project or the Crystallography Open Database and relaxing it with the learned potential PET-OMat"}, "ground_state": {"method": "r²SCAN", "program": "our DFT code", "energy_above_hull_meV_per_atom": 0, "magnetic_order": "none"}, "notes_on_the_results": {"notes": ["VASP then ran HSE06 on nine of the defect's structures and on the perfect cell, with the atoms held. Those are the states that were stable in r²SCAN or might become so, with any other spin that lay lowest in PBEsol but that neither of the two could hold, and the hybrid hasn't tested any other charge. The valence-band top is the perfect cell's highest level, moved by r²SCAN's step from its k-point to the true top, and the gap of 2.8 eV is HSE06's by our DFT code. These values leave out spin–orbit coupling, which widens the ground state's gap by 0.03 eV.", "The study in r²SCAN has these doubts. At a charge of +2, but for the move of the valence-band top to HSE06's, holes are bound hardly more deeply than in the perfect crystal, if at all, and may lie on the host. So that charge isn't counted. Whether a charge more positive than +1 is stable isn't known, since that turns on an energy that this method can't give. The hybrid ran only on its structures, so a level beside a charge of +2 isn't settled here either.", "As the Fermi level rises through the gap, the defect's charge seems to go from +3 to 0, then −1. (+3/0) isn't settled, and came out 0.84 eV above the valence-band top and 1.98 eV below the conduction-band bottom. It takes more than one electron at once (negative U), and there the charge +2 lies 0.52 eV higher and +1 lies 0.24 eV higher. (0/−1) lies 1.63 eV above the valence-band top and 1.19 eV below the conduction-band bottom.", "Counting from the valence-band top, the study from r²SCAN's energies, in the same gap, has (+3/+2) at 0.38 eV; (+2/+1) at 0.46 eV; (+1/0) at 1.16 eV; (0/−1) at 2.14 eV. Not all of that study's levels are settled.", "At a charge of −1, with one unpaired electron and 79% of the atoms' spin on one Co, it has 6 O at 1.82 to 1.94 Å, where Bi had 6 O at 2.11 Å. At a charge of 0, with two unpaired electrons and 88% of the atoms' spin on one Co, it has 6 O at 1.84 to 1.87 Å, where Bi had 6 O at 2.11 Å. At a charge of +3, with five unpaired electrons and 48% of the atoms' spin on one Co, it has 6 O at 1.74 to 2.14 Å, where Bi had 6 O at 2.11 Å, and lies 0.6 Å off the site, and 2 O atoms have moved 0.7 Å towards the defect's site, and two O have formed a bond of 1.38 Å.", "At a charge of +3 the run of a structure that isn't among the stable ones in r²SCAN didn't finish soundly, and is left out.", "At a charge of +1, HSE06 leaves a force of 2.2 eV/Å, net of any in the perfect cell, on an atom of a localised state that misses being stable by 0.24 eV, so that state might gain up to some tenths of an eV by relaxing.", "Where Co has a partly filled d or f shell, its levels are less sure, since its structures and spins come from semilocal functionals, and a hybrid too can misplace such a shell. At a charge of +4 a state with two unpaired electrons lay lowest in PBEsol, but had some of its charge in a band. So the one that was kept, with no unpaired electrons, may be an excited state, and that charge more stable than it seems. At a charge of +3 a state with three unpaired electrons lay lowest in PBEsol, but had some of its charge in a band. So the one that was kept, with five unpaired electrons, may be an excited state, and that charge more stable than it seems.", "These further numbers aren't settled. A state at a charge of +4 isn't counted, since a carrier is held only weakly or loosely, and a distortion that wasn't calculated might trap it. If it is counted, then by HSE06's own states, at +4, +3, +2, +1, 0, −1 and −2, the uncounted state at a charge of +4 misses being stable by 2.53 eV. The energy of so spread a hole depends on the cell. At its one k-point, the perfect crystal's highest filled level lies 0.04 eV below the valence-band top, and the hole gains up to 0.14 eV by exchange with itself.", "In r²SCAN another spin lay about as low at a charge of +2. The hybrid may not have been run with that spin, so such a charge may be more stable than it seems here.", "The remaining notes are on the crystal's structure and ground state.", "Learned potentials relaxed some other structures of this formula and put them higher, and DFT didn't calculate them, so one may still be lower."]}, "run_times": {"this_property": ["Our DFT code, HSE06 single point with band energies (9 atoms, 4×4×4 k-mesh, bands at 2 k-points): 25 s on 16 vCPUs (AMD EPYC).", "Our DFT code, r²SCAN single point with band energies (9 atoms, 5×5×5 k-mesh, bands at 4 k-points): 10 s on 4 vCPUs (AMD EPYC).", "Our DFT code, r²SCAN DFPT Γ-point phonons, permittivity and Born charges with their ground state (9 atoms, 5×5×5 k-mesh, further k-points of its own for the field's response): 27 s on 16 vCPUs (AMD EPYC).", "pydefect, finite-size charge corrections, 54 runs: 2 to 3 s each on 4 vCPUs, summing to 2.1 min.", "Its runs, timed or not, include those on the perfect crystal, and the semilocal search for the defect's structures."]}}